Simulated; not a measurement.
{"property": "adsorption energy", "adsorbate": "O", "adsorbate_name": "oxygen atom", "adsorbate_formula": "O", "surface": "amorphous SiO₂ with 4.1 OH per nm²", "series": ["Adsorption of single atoms on amorphous SiO₂ with 4.1 OH per nm², changing the element", "Adsorption of OHx on amorphous SiO₂ with 4.1 OH per nm², changing the number of H", "Adsorption of O on hydroxylated amorphous oxides, changing the oxide", "Adsorption of O on hydroxylated SiO₂, changing its form and face", "Adsorption of O on the metals, nitrides and oxides that meet in selective deposition, changing the surface", "Adsorption of O on amorphous SiO₂, changing how the surface is ended"], "definition": "The energy of the slab with one adsorbate, less those of the relaxed clean slab and the free adsorbate, so that a negative one means binding. It has no zero-point, thermal or spin–orbit term.", "method": "Plane-wave PAW DFT, with a dipole correction and Gaussian smearing of 0.01 eV, extrapolated to none. r²SCAN+rVV10 relaxed the slabs at a cutoff of 570 eV with the Γ point. rev-vdW-DF2, RPBE-D3, HSE06-D3 and ωB97M-V are self-consistent single points on those structures, at 510 eV (570 for ωB97M-V). D3 is the dftd3 library's, with zero damping for RPBE and Becke–Johnson damping for HSE06. The free adsorbate is in a box, at Γ. The DFT code's cutoffs are the middle of a smooth edge, and its single points have its search for lower electronic states. The slab's runs have no spin, and that with the adsorbate was tested for a magnetic state.", "slab": "The slab was cut from a glass that the learned potential PET-MAD-S 1.6 quenched from the melt, and that r²SCAN+rVV10 relaxed to zero stress. Its lower part is held, and the cut bonds there are capped with H or OH. That potential chose which silanols to condense, and annealed the top, and r²SCAN+rVV10 then chose among several forms. Its cell has 60 O, 29 Si and 12 H, and one adsorbate on one side, which is 0.69 per nm².", "search": "The learned potential PET-MAD with D3 proposed poses from 64 starts and 8 further moves. DFT took a few steps in 20 trials, starting with 0 or 2 unpaired electrons, and went on to relax 5. The search didn't look for reactions with the surface or for sites beneath it, which may lie lower. Starts were put in contact, so a barrier may lie between the gas and a structure here.", "known_errors": "Against 14 measured energies of small molecules on hydroxylated silica, r²SCAN+rVV10 failed our check. It missed them by 0.51 eV on average (95% of their mean), mostly binding too strongly, and changes between like cases by 0.30 eV (326%). The other methods' errors in the energies were 83% in rev-vdW-DF2, 78% in RPBE-D3, 101% in HSE06-D3 and 93% in ωB97M-V. All but one of those cases set a powder against the best site of a small patch of glass, which has deep hollows and strained Si. They leave out additions across a Si–O bond, by a rule made after the first results. On quartz, the one crystal, r²SCAN+rVV10's error was 5%. None of those adsorbates was a radical or a reactive fragment. In 76 adsorptions of molecules on silicon and, less often, its oxide and nitride, mostly weak ones, the mean differences from our values corrected to CCSD(T) were 8% (0.05 eV) for r²SCAN+rVV10, 10% for rev-vdW-DF2, 12% for ωB97M-V, 15% for RPBE-D3 and 17% for HSE06-D3. In 70 random cases, two searches that were at least as thorough as this one differed by over 0.05 eV in five (by up to 1.2 eV, or about 50%), and in a sixth only one of them found a minimum with the molecule whole. So a lower structure is missed in a few per cent or more. In 25 cases, 1.3 to 2 times the area moved the energy by 0.02 eV on average (1%), and 0.19 at most. In 27 cases on nine crystalline faces, a slab half as thick again moved it by 0.01 eV on average (1%) and 0.08 at most, but on rutile TiO₂(110) the thickness moved it by up to 0.3 eV (12%). ", "notes": ["This is one patch of 1.5 nm² of one glass, whose sites differ from each other and from other patches'. It has strained small rings, and hollows about 5 Å deep.", "The energies here count from a higher, metastable form."], "doubts": ["Some of these results are doubtful; see the notes after them."], "adsorption_energy_eV": {"r²SCAN+rVV10": -1.85, "rev-vdW-DF2": -2.23, "RPBE-D3": -1.88, "HSE06-D3": -1.67, "ωB97M-V": -1.74}, "the_same_from_half_of_O2_eV": {"r²SCAN+rVV10": 0.98, "rev-vdW-DF2": 0.85, "RPBE-D3": 1.02, "HSE06-D3": 1.04, "ωB97M-V": 0.94}, "in_r²SCAN+rVV10": {"geometry": {"about": "A bond here is a distance within 0.4 Å of the sum of two covalent radii, or 0.3 Å with H.", "binding": "It is bonded to 1 O and 1 Si of the surface. Within the slab 1 Si–O bond opened.", "bonds_to_the_surface": {"adsorbate O to surface Si (which had bonds to 4 O)": {"ang": [1.68], "bond_index_ICOBI": [0.71]}, "adsorbate O to surface O (which had bonds to 2 Si)": {"ang": [1.47], "bond_index_ICOBI": [0.95]}}, "height_of_its_lowest_O_over_the_outermost_O_ang": -1.87, "largest_move_in_the_slab_but_for_H_ang": {"O": 0.83}, "shortest_distance_to_its_periodic_images_ang": 12.04}, "parts_of_the_energy_eV": {"straining_the_slab": 3.34, "joining_the_two_in_those_shapes": -5.19}, "rVV10's_term_within_the_whole_eV": -0.08, "bader_charges_e": {"net_on_the_adsorbate's_atoms": -0.84, "at_its_closest_bonds_before_and_after": {"surface Si (which had bonds to 4 O)": [3.36, 3.34], "surface O (which had bonds to 2 Si)": [-1.68, -0.86]}}, "shift_of_the_vacuum_level_on_adsorption_eV": -0.06, "moments_muB": {"free_adsorbate": 2.0, "clean_slab": 0.0, "slab_with_the_adsorbate": 0.0, "of_which_on_the_adsorbate_by_hirshfeld": 0.0}, "vibrations": {"about": "Harmonic and unscaled. The slab is fixed but for atoms bonded to the adsorbate (unless 6.5 or more times as heavy as their partner), so some modes are partly the slab's. The zero-point change is with all of it fixed. The adsorbed list has only modes with over 12% of their kinetic energy on the adsorbate. Modes against the surface are rough, and those under 100 cm⁻¹ aren't listed.", "adsorbed_per_cm": [992], "change_of_zero_point_energy_on_adsorption_eV": 0.1}, "other_relaxed_structures": [{"binding": "It is bonded to 1 O and 1 Si of the surface. Within the slab 1 Si–O bond opened.", "closest_bonds": ["adsorbate O to surface Si (which had bonds to 4 O), 1.69 Å", "adsorbate O to surface O (which had bonds to 2 Si), 1.48 Å"], "energy_from_the_same_zero_eV": -1.78}, {"binding": "It has become HO2 (with OH from the slab, bonded to the surface's Si). Within the slab 1 Si–O bond opened.", "energy_from_the_same_zero_eV": -1.68}], "structure": {"about": "In Å, from the slab's nearest atom, with z along the outward normal.", "cell_ang": [[12.048, 0.0, 0.0], [-0.184, 12.041, 0.0], [0.0, 0.0, 28.0]], "adsorbate": ["O 1.14 -0.92 0.05"], "nearest_atoms_of_the_slab": ["O 0.00 0.00 0.00", "Si 1.96 -1.14 -1.40", "O 2.96 -2.36 -1.05", "O 2.72 0.22 -1.78", "Si 0.31 1.58 0.48", "H -1.55 -0.86 0.49", "O 1.07 -1.56 -2.66", "H 1.40 0.98 2.34", "O 1.41 1.65 1.65", "O 2.59 -3.69 1.19", "O -1.44 -1.11 -2.08", "Si 3.72 -3.13 0.17", "O 0.90 2.43 -0.75", "Si -0.44 -2.03 -2.95", "O 0.10 -4.32 0.56", "O -2.46 -1.11 0.73", "O 4.76 -2.04 0.74"]}}, "orbital_levels_from_the_vacuum_eV": {"about": "A thin slab's edges differ from a thick crystal's, and may be those of either face. An empty level within 1.2 eV of the vacuum is left out.", "r²SCAN+rVV10": {"clean_slab_over_the_whole_zone": {"highest_filled": -8.15, "lowest_empty": -1.94}, "free_adsorbate": {"highest_filled": -7.89, "lowest_empty": -5.43}, "with_the_adsorbate_on_the_mesh": {"highest_filled": -8.1, "lowest_empty": -2.8, "shares_of_those_on_the_adsorbate": [0.35, 0.4]}}, "HSE06": {"clean_slab_over_the_whole_zone": {"highest_filled": -9.09, "lowest_empty": -1.75}, "free_adsorbate": {"highest_filled": -9.06, "lowest_empty": -4.72}, "with_the_adsorbate_on_the_mesh": {"highest_filled": -9.07, "lowest_empty": -2.03, "shares_of_those_on_the_adsorbate": [0.27, 0.38]}}}, "notes_on_the_results": {"doubts": ["An atom of the slab more than 5 Å from the adsorbate moved by 0.7 Å, so the value may depend on the size of the cell."]}, "runs_below": "They are those on the slab with its adsorbate, and any that ran out of memory. The references' had like inputs, and are left out with their warnings. The first steps were stopped after six on purpose, which the DFT code can call a failure.", "run_times": ["search for poses with the learned potential PET-MAD-S 1.6.0 and D3 (102 atoms): 1,341 s on 16 vCPUs (AMD EPYC).", "r²SCAN+rVV10 first steps from several poses in the DFT code, 5 runs (102 atoms): 288 to 397 s each on 8 vCPUs (AMD EPYC).", "r²SCAN+rVV10 relaxation, 5 runs (102 atoms): 91 to 130 s each on 8 vCPUs (AMD EPYC).", "r²SCAN+rVV10 forces at displaced structures, for vibrations, in the DFT code (102 atoms): 628 s on 8 vCPUs (AMD EPYC).", "r²SCAN+rVV10 single point, 3 runs (102 atoms): 86 to 169 s each on 8 vCPUs (AMD EPYC).", "rev-vdW-DF2 and RPBE single points (102 atoms): 30 s on 8 vCPUs (AMD EPYC).", "HSE06 single point (102 atoms): 13 s on one H200.", "ωB97M-V single point (102 atoms): 16 s on one H200."]}